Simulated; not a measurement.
{"formula": "SrCuInS3", "space_group": "P2_1/m", "property": "point defect", "of": {"defect": "Mg on Cu's site"}, "method": {"name": "HSE06 supercell at one k-point, with the atoms held where r²SCAN left them after a search in PBEsol, and corrected for its size", "program": "VASP 6.6.1, with our DFT code for the band gap and the permittivities, and pydefect 0.10.1 for the correction"}, "notes": ["Charges from +1 to −1 were calculated, in a supercell of 48 atoms whose images lie 10.2 Å apart. There, at one mean-value k-point, away from Γ, VASP relaxed twelve defect structures with PBEsol, and then, with r²SCAN, the best at each charge that the defect held. A relaxation stops, often at its first step in the second functional, once it is predicted to gain under 4 meV more in the first or 8 meV in the second, and that gain is counted. One that runs out of steps may have up to 50 meV left. The size correction (after Kumagai and Oba) uses a static permittivity of 12 to 21 by axis.", "This Mg has its usual valence at a charge of +1, so at −1 the last electrons may be trapped on the host's atoms beside it, or lie in its own 3s shell. Only the nearest neighbours are listed, so longer bonds may be left out.", "The remaining notes are on the crystal's structure and ground state.", "r²SCAN puts Cu's and Ag's filled d levels too high, so such a compound's gap is typically 0.6 to 1.1 eV too narrow, and can close."], "caution": "Some of these results are doubtful; see the notes after them.", "values": {"host_band_gap_eV": 1.67, "stable_charges": null, "transition_levels": [{"charges": "+1/-1", "above_valence_band_eV": null, "below_conduction_band_eV": null}]}, "structure": {"cell": {"a": 8.117, "b": 3.914, "c": 8.478, "beta": 104.28}, "sites": [["Sr", "2e", 0.1881, 0.25, 0.2435], ["Cu", "2e", 0.0696, 0.25, 0.5795], ["In", "2e", 0.667, 0.25, 0.1561], ["S", "2e", 0.1117, 0.25, 0.8631], ["S", "2e", 0.56, 0.25, 0.8422], ["S", "2e", 0.7754, 0.25, 0.4702]], "relaxed_in": "r²SCAN", "starting_structure": "a calculated one from the Open Quantum Materials Database"}, "ground_state": {"method": "r²SCAN", "program": "our DFT code", "energy_above_hull_meV_per_atom": 48, "magnetic_order": "none"}, "notes_on_the_results": {"notes": ["VASP then ran HSE06 on four of the defect's structures and on the perfect cell, with the atoms held. Those are the states that were stable in r²SCAN or might become so, and the hybrid hasn't tested any other charge. The valence-band top is the perfect cell's highest level, moved by r²SCAN's step from its k-point to the true top, and the gap of 1.7 eV is HSE06's by our DFT code.", "As the Fermi level rises through the gap, the defect's charge seems to go from +1 to −1. (+1/−1) isn't settled: at a charge of 0, the study in r²SCAN, with self-interaction taken out, traps its electron, and the hybrid binds it less than that study does, and by under 0.6 eV if at all, on a structure from that study. Whatever that state's energy, the charges +1 and −1 cross 1.63 eV above the valence-band top and 0.04 eV below the conduction-band bottom, so the donor level is at least that deep. The charge of −1 may not be stable at all, since the state at a charge of 0 may lie lower.", "Counting from the valence-band top, the study from r²SCAN's energies, in the same gap, has (+1/0) at 1.29 eV. That study's energy at a charge of 0 isn't plain r²SCAN's, whose self-interaction tends to spread a carrier. The trapped electron's energy is taken from its orbital, as calculated in the same structure without that carrier. Not all of that study's levels are settled.", "At a charge of +1, it has 4 S at 2.35 to 2.45 Å and 2 Cu at 2.66 Å, where Cu had 4 S at 2.34 to 2.42 Å and 2 Cu at 2.48 Å. At a charge of −1, it has 4 S at 2.40 to 2.57 Å and 2 Cu at 2.71 to 2.81 Å, where Cu had 4 S at 2.34 to 2.42 Å and 2 Cu at 2.48 Å, and lies 0.5 Å off the site.", "With self-interaction taken out, the study in r²SCAN traps an electron 0.38 eV from the conduction-band bottom, at a charge of 0. Methods can differ by half an eV or more on such a carrier, even on one structure.", "These further numbers aren't settled. A state at a charge of 0 isn't counted, since a carrier is bound less than in r²SCAN with its self-interaction taken out. If it is counted, then by HSE06's own states, at +1, 0 and −1, the metastable (+1/0) lies 0.01 eV below the conduction-band bottom.", "No starting structure put a second electron into the first one's distortion, so a state with two may lie lower than any here, which would deepen its level or add one."], "on_the_method": {"known_error": "Twenty donors' levels were 0.13 eV from measured ones on average, but the eight deeper than 0.1 eV were 0.3 off and the worst 1.2."}}, "run_times": {"this_property": ["Our DFT code, r²SCAN single point (12 atoms, 36 k-points): 11 s on 4 vCPUs (Intel Xeon).", "Our DFT code, HSE06 single point with band energies (12 atoms, 70 k-points, bands at 1 k-point): 97 s on 16 vCPUs (AMD EPYC).", "Our DFT code, r²SCAN single point with band energies (12 atoms, 72 k-points, bands at 4 k-points): 20 s on 4 vCPUs (Intel Xeon).", "Our DFT code, r²SCAN DFPT Γ-point phonons, permittivity and Born charges with their ground state (12 atoms, 80 k-points, further k-points of its own for the field's response): 91 s on 16 vCPUs (Intel Xeon).", "pydefect, finite-size charge corrections, 18 runs: 2 to 3 s each on 4 vCPUs, summing to 38 s.", "Its runs, timed or not, include those on the perfect crystal, and the semilocal search for the defect's structures."]}}